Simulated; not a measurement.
{"formula": "Na5SnAs3", "space_group": "P2_1/c", "property": "band gap", "method": {"name": "HSE06, without phonons or spin–orbit coupling, but for the values that name the coupling", "program": "dft", "known_error": "In our tests on 150 semiconductors to which it gave 1 to 4 eV, HSE06 missed the measured gap by 0.3 eV on average, and was up to about 1 eV too narrow in ionic ones."}, "notes": ["The change that spin–orbit coupling makes to the gap is from HSE06 made self-consistent with it.", "In our tests on 16 gaps under 4 eV, HSE06 with the coupling was 0.2 eV narrower than measured on average, and it can be 1 eV narrower in an ionic crystal."], "structure": {"cell": {"a": 8.521, "b": 7.607, "c": 16.002, "beta": 121.66}, "sites": [["Na", "4e", 0.0059, 0.1604, 0.0821], ["Na", "4e", 0.0917, 0.0043, 0.7595], ["Na", "4e", 0.2544, 0.5225, 0.0872], ["Na", "4e", 0.3147, 0.6415, 0.7432], ["Na", "4e", 0.4104, 0.0393, 0.0886], ["Sn", "4e", 0.3379, 0.1471, 0.4098], ["As", "4e", 0.0587, 0.2317, 0.9171], ["As", "4e", 0.3326, 0.7064, 0.9288], ["As", "4e", 0.3616, 0.2466, 0.2612]], "relaxed_in": "r²SCAN", "starting_structure": "a measured one from the Crystallography Open Database"}, "values": {"band_gap_eV": 1.13, "gap_type": "direct", "valence_top_at": "Γ", "conduction_bottom_at": "Γ", "least_direct_gap_eV": 1.13, "band_gap_with_spin_orbit_eV": 1.07, "least_direct_gap_with_spin_orbit_eV": 1.07}, "ground_state": {"method": "r²SCAN", "program": "dft", "energy_above_hull_meV_per_atom": 0, "band_gap_eV": 1.0, "band_gap_with_spin_orbit_eV": 0.95, "magnetic_order": "none"}, "run_times": {"this_property": ["HSE06 single point with band energies (36 atoms, 12 k-points, bands at 8 k-points): 61 s on 32 vCPUs (AMD EPYC).", "HSE06 single point (36 atoms, 4 k-points): 26 s on 16 vCPUs (AMD EPYC).", "HSE06+SOC single point (36 atoms, 4 k-points): 96 s on 32 vCPUs (AMD EPYC).", "Together these used 91 vCPU-minutes."]}}